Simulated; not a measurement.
{"formula": "AgSnNb2S4", "space_group": "P-3m1", "property": "electric field gradients and quadrupole couplings", "method": {"name": "r²SCAN", "program": "dft", "known_error": "In our tests on 74 crystals, 83 quadrupole couplings of various elements lay typically 10% from the measured ones, and within 25% four times in five, though small ones can be far off."}, "notes": ["The gradients are for atoms at rest. Vzz is the tensor's principal value of largest size. A coupling is the size of eQVzz/h, for the isotope's tabulated quadrupole moment Q (Stone, IAEA, INDC(NDS)-0833, 2021). A site's number counts its element's sites in the structure's order.", "Spin–orbit coupling is left out, which can move the gradients at and beside Sn. In our tests it moved some heavy elements' by next to nothing, and Bi's in Bi₂Se₃ by over half."], "caution": "Some of these results are doubtful; see the notes after them.", "structure": {"cell": {"a": 3.349, "c": 16.588}, "sites": [["Ag", "1a", 0, 0, 0], ["Sn", "1b", 0, 0, 0.5], ["Nb", "2d", "1/3", "2/3", 0.2371], ["S", "2c", 0, 0, 0.144], ["S", "2c", 0, 0, 0.3304]], "relaxed_in": "r²SCAN", "starting_structure": "a calculated one from the Open Quantum Materials Database"}, "values": {"sites": {"Ag": {"Vzz_1e21_V_per_m2": -18.9, "asymmetry": 0.0}, "Sn": {"Vzz_1e21_V_per_m2": 14.2, "asymmetry": 0.0}, "Nb": {"Vzz_1e21_V_per_m2": -4.71, "asymmetry": 0.0, "Vzz_axis": "along c", "isotope": "93Nb", "quadrupole_coupling_size_MHz": 36.4, "highest_NQR_line_MHz": 6.07}, "S1": {"Vzz_1e21_V_per_m2": 3.74, "asymmetry": 0.0, "isotope": "33S", "quadrupole_coupling_size_MHz": 6.28, "highest_NQR_line_MHz": 3.14}, "S2": {"Vzz_1e21_V_per_m2": 1.85, "asymmetry": 0.0, "isotope": "33S", "quadrupole_coupling_size_MHz": 3.11, "highest_NQR_line_MHz": 1.55}}}, "ground_state": {"method": "r²SCAN", "program": "dft", "energy_above_hull_meV_per_atom": 21, "magnetic_order": "none"}, "notes_on_the_results": {"notes": ["By Löwdin's projections, Nb's d orbitals hold 4.20 electrons, and dxy + dx²−y² − (dxz + dyz)/2 − dz² is −0.01, with z along the axis of Vzz. These counts move charge from anions to cations, so they compare only between sites with like neighbours, and to about 0.03 electron. A positive imbalance makes Vzz more positive, but uneven p orbitals, which aren't counted, often outweigh it.", "At Ag, Sn, S1 and S2, a coarser mesh of k-points may change the gradient by up to a quarter, or by 0.04 × 10²¹ V/m² where it is small."]}, "run_times": {"this_property": ["r²SCAN single point with electric field gradients, 2 runs (8 atoms): 8 s (2,304 k-points) and 9 s (1,444 k-points) on 16 vCPUs (AMD EPYC).", "r²SCAN single point (8 atoms, 576 k-points): 17 s on 4 vCPUs (AMD EPYC).", "Together these used 5.7 vCPU-minutes."]}}